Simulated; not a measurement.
{"subject": "A step of wet etching: the Si–C bond of Si(OH)₃–CH(SiH₃)₂, attacked in water by OH⁻, with 3 further water molecules", "context": "The cluster is a free molecule that stands for one site of SiC or SiCO, with no lattice to hold it. The etchant is met in TMAH, KOH and ammonia baths. Clusters and etchants are crossed systematically, so this needn't be a workable etch, and one step's rate isn't a film's etch rate.", "cluster_smiles": "O[Si:1](O)(O)[CH:2]([SiH3])[SiH3]", "etchant_smiles": "[OH-:3]", "numbered_atoms": "1 is the centre, 2 leaves it, and 3 or an atom like it attacks. Protons on N, O, S and halogens are free to move, so the names are of the starting forms.", "total_charge": -1, "method": {"search": "A learned potential (OrbMol-v2), with a correction for the solvent that we fitted to DFT, searched at random for the complexes, intermediates and saddles, with protons passing directly or by way of the other molecules. It kept only paths on which the named etchant breaks the named bond, though a water may bind the centre too, and which leave the cluster's other bonds whole. So an attack by another of the molecules, on another bond or on a capping group may be faster. Most of that search ran on a quicker network that we taught to copy the potential, which then refined the lowest. All structures are closed shells, so no path by way of radicals, or of the solid's own electrons and holes, was searched.", "structures_and_vibrations": "B3LYP-D4 in PySCF, in a C-PCM continuum of water with SMD's radii (but at least 2 Å for metals), then converged the lowest candidates, followed each saddle downhill to both its ends by relaxations in short steps, and gave the vibrations, by differences of its forces. Its basis is def2-SVP on H to F, and def2-TZVP on heavier atoms without the main groups' f functions, with diffuse functions on N, chalcogens and halogens. Every structure, vibration and energy here is from DFT or beyond. ", "energies": "Final energies are single points by PySCF, in the def2-TZVPD basis with density fitting, in SMD's continuum of water at 25 °C, with SMD18's radii for Br and I and at least 2 Å for each metal. Elements past Kr have def2's scalar-relativistic core potentials, and there is no other relativity, no spin–orbit coupling and no counterpoise correction. The second continuum is C-PCM, with 1.2 times the van der Waals radii (1.32 Å for H, and at least 2.4 Å for metals) and no surface tensions. The values in a vacuum are on the same structures. There most ions with two or more negative charges don't bind their last electrons, which only the basis holds in. CCSD(T) is a composite estimate of its basis limit in a vacuum, with ωB97M-V's solvation energy added: Hartree–Fock in quadruple zeta, MP2's correlation extrapolated from triple and quadruple zeta (both by PySCF), and Psi4's DLPNO-CCSD(T) less its local MP2 in triple zeta, with its normal cut-offs, but for a tight one on pairs and looser ones on triples. The bases are jun-cc-pV(n+d)Z for H, B to F and Al to Cl, cc-pwCVnZ for the d block, and aug-cc-pwCVnZ less its highest diffuse shell for the heavier p block, with core potentials from Cu on. The d block's outer cores and the heavier p block's d shells are correlated, and other cores are frozen. On 14 small reactions of ours, the local approximation was 0.014 eV (0.6% of their mean size) from canonical CCSD(T) on average, and at most 0.04 eV (3%), and bound every complex a little too weakly.", "charges_and_bond_orders": "Charges, Wiberg's bond orders (both in intrinsic atomic orbitals) and frontier levels are ωB97M-V's in SMD. Atoms are numbered by their lines in that point's own structure, and angles are in degrees.", "free_energies": "A free energy adds to each method's energy the zero-point and thermal terms of a rigid rotor and harmonic oscillator, with Grimme's free-rotor entropy for soft modes, at 1 mol/L. Each state is the lowest arrangement that was found for it, with no symmetry number or entropy of conformers, so values are for one bond. Changes of conformer and of hydrogen bonds, the moves of protons away from an intermediate's centre or within the reactants' and products' complexes, and a metal's uptake of water are all taken to be fast.", "barriers_and_rates": "The barrier is the largest rise in free energy along the path, from the separate reactants, their complex, or any intermediate that is reached before that rise's top. B3LYP-D4, with estimated thermal terms, judges which minima off the path are so reached. But where such a minimum seemed deep enough to raise the barrier, and its way in lay within about 30 kJ/mol of that top, ωB97M-V at 25 °C settles it for all methods. Every method's barrier is along the path that is lowest by ωB97M-V, which needn't be its own lowest. Rates are Eyring's, with no tunnelling or recrossing. The continuum is that of pure water at 25 °C at every temperature, which is a rough stand-in for a hot or concentrated bath, and its own entropy is counted in the energy. Bringing molecules together costs a gas's entropy here, so a barrier from the separate reactants probably grows too fast with temperature, by roughly 15 kJ/mol in 100 K, and these rates give no reliable activation energy."}, "known_errors": "These calculations missed their check against measurements, in every method. On 31 measured rates of molecules in water, ωB97M-V's barriers are 13 kJ/mol (17%) off on average, which is over a hundredfold in rate. It orders 49 of 53 clearly different pairs of molecules' rates rightly, but its differences are about as far off as the measured ones are large. Against 19 etch rates of Si, Ge and their compounds, each taken as one site's barrier, it's 27 kJ/mol (30%) off, and orders only 16 of 21 clear pairs rightly, so it doesn't predict selectivities. Its 22 activation energies are 30 kJ/mol (51%) too low on average. No molecule tested an oxidation, fluoride's attack on Si, or any bond of Si or Ge but Si–O, and nothing tested HfO₂, ZrO₂, a low-k film or any III–V compound but AlN. Water's own path also runs in such a bath, so a barrier above water's doesn't mean that this etchant slows the step. In our own tests, three new searches in place of the one, with an earlier and less thorough way of following them up, moved 102 barriers by 4 kJ/mol (6%) on average, 13 of them by over 10, and by at most 26. Converging and vibrating the structures again in a triple-zeta basis on every atom moved 21 smaller cases' barriers by 1.2 kJ/mol (1.4%) on average, and by at most 4. The forces leave out the grid's response. Adding it, on a finer grid, moved 34 structures' free energies by 0.3 kJ/mol on average (0.4% of a typical barrier), and by at most 3.", "separate_reactants": {"about": "The zero of every level is the cluster alone at 1 mol/L, and the etchant together with its waters at 1 mol/L, each in the continuum.", "cluster": {"centre": "Si2", "centre's_charge": 1.85, "centre's_neighbours": [{"atoms": "Si2–C5", "group": "CH(Si)(Si), which leaves", "length_ang": 1.846, "bond_order": 0.76, "charge": -1.31}, {"atoms": "Si2–O1", "group": "OH", "length_ang": 1.649, "bond_order": 0.75, "charge": -0.91, "hydrogen_bonds_accepted": 0, "angle_from_the_leaving_atom": 114}, {"atoms": "Si2–O3", "group": "OH", "length_ang": 1.648, "bond_order": 0.74, "charge": -0.91, "hydrogen_bonds_accepted": 0, "angle_from_the_leaving_atom": 106}, {"atoms": "Si2–O4", "group": "OH", "length_ang": 1.643, "bond_order": 0.76, "charge": -0.91, "hydrogen_bonds_accepted": 0, "angle_from_the_leaving_atom": 108}], "highest_filled_eV": -10.795, "lowest_empty_eV": 0.72}, "etchant_with_its_waters": {"molecules": "OH⁻ + 3 H₂O", "highest_filled_eV": -9.85}}, "mechanism": "associative: the centre takes a new group, and the bond breaks afterwards", "lowest_path_found": [{"point": "the reactants' complex", "molecules": "Si₃CH₉O₃⁻ + 4 H₂O", "free_energy_at_25_C_kJ_per_mol": {"ωB97M-V": -11.3, "PBE0-D3(BJ)": -14.6, "r²SCAN-D4": -18.2, "LC-ωPBE-D3(BJ)": -6.8, "ωB97M-V in C-PCM": -14.8}, "energy_without_thermal_terms_by_ωB97M-V_kJ_per_mol": -86.9, "centre": "Si2", "centre's_charge": 1.79, "centre's_neighbours": [{"atoms": "Si2–C5", "group": "CH(Si)(Si), which leaves", "length_ang": 1.893, "bond_order": 0.66, "charge": -1.32}, {"atoms": "Si2–O1", "group": "O", "length_ang": 1.598, "bond_order": 0.94, "charge": -1.07, "hydrogen_bonds_accepted": 2, "angle_from_the_leaving_atom": 111}, {"atoms": "Si2–O3", "group": "OH", "length_ang": 1.663, "bond_order": 0.72, "charge": -0.95, "hydrogen_bonds_accepted": 0, "angle_from_the_leaving_atom": 108}, {"atoms": "Si2–O4", "group": "OH", "length_ang": 1.66, "bond_order": 0.72, "charge": -0.94, "hydrogen_bonds_accepted": 0, "angle_from_the_leaving_atom": 109}]}, {"point": "saddle 1", "what": "Between the two ends of its descents, Si2–O8 forms.", "unstable_mode_per_cm": "171i", "that_mode_mostly_changes": ["Si2–O8"], "free_energy_at_25_C_kJ_per_mol": {"ωB97M-V": 45.1, "PBE0-D3(BJ)": 50.8, "r²SCAN-D4": 41.0, "LC-ωPBE-D3(BJ)": 54.7, "ωB97M-V in C-PCM": 39.3}, "energy_without_thermal_terms_by_ωB97M-V_kJ_per_mol": -33.5, "centre": "Si2", "centre's_charge": 1.79, "centre's_neighbours": [{"atoms": "Si2–C5", "group": "CH(Si)(Si), which leaves", "length_ang": 1.872, "bond_order": 0.72, "charge": -1.29}, {"atoms": "Si2–O1", "group": "OH", "length_ang": 1.669, "bond_order": 0.72, "charge": -0.92, "hydrogen_bonds_accepted": 0, "angle_from_the_leaving_atom": 119}, {"atoms": "Si2–O3", "group": "OH", "length_ang": 1.65, "bond_order": 0.76, "charge": -0.92, "hydrogen_bonds_accepted": 0, "angle_from_the_leaving_atom": 118}, {"atoms": "Si2–O4", "group": "OH", "length_ang": 1.691, "bond_order": 0.66, "charge": -0.93, "hydrogen_bonds_accepted": 0, "angle_from_the_leaving_atom": 98}, {"atoms": "Si2–O8", "group": "OH", "length_ang": 2.419, "bond_order": 0.19, "charge": -0.9, "hydrogen_bonds_accepted": 2, "angle_from_the_leaving_atom": 84}]}, {"point": "intermediate 1", "what": "an adduct", "molecules": "Si₃CH₁₁O₄⁻ + 3 H₂O", "free_energy_at_25_C_kJ_per_mol": {"ωB97M-V": 19.9, "PBE0-D3(BJ)": 27.9, "r²SCAN-D4": 21.9, "LC-ωPBE-D3(BJ)": 26.8, "ωB97M-V in C-PCM": 15.5}, "energy_without_thermal_terms_by_ωB97M-V_kJ_per_mol": -63.4, "centre": "Si2", "centre's_charge": 1.77, "centre's_neighbours": [{"atoms": "Si2–C5", "group": "CH(Si)(Si), which leaves", "length_ang": 1.901, "bond_order": 0.68, "charge": -1.29}, {"atoms": "Si2–O1", "group": "OH", "length_ang": 1.704, "bond_order": 0.68, "charge": -0.92, "hydrogen_bonds_accepted": 0, "angle_from_the_leaving_atom": 119}, {"atoms": "Si2–O3", "group": "OH", "length_ang": 1.801, "bond_order": 0.51, "charge": -0.9, "hydrogen_bonds_accepted": 1, "angle_from_the_leaving_atom": 93}, {"atoms": "Si2–O4", "group": "OH", "length_ang": 1.703, "bond_order": 0.67, "charge": -0.88, "hydrogen_bonds_accepted": 1, "angle_from_the_leaving_atom": 119}, {"atoms": "Si2–O11", "group": "OH", "length_ang": 1.802, "bond_order": 0.54, "charge": -0.9, "hydrogen_bonds_accepted": 1, "angle_from_the_leaving_atom": 91}]}, {"point": "saddle 2", "what": "Between the two ends of its descents, Si2–C5 breaks and H23 moves from O9 to C5.", "unstable_mode_per_cm": "141i", "that_mode_mostly_changes": ["Si2–C5"], "free_energy_at_25_C_kJ_per_mol": {"ωB97M-V": 63.8, "PBE0-D3(BJ)": 66.2, "r²SCAN-D4": 59.2, "LC-ωPBE-D3(BJ)": 80.8, "ωB97M-V in C-PCM": 56.3}, "energy_without_thermal_terms_by_ωB97M-V_kJ_per_mol": -11.8, "centre": "Si2", "centre's_charge": 1.87, "centre's_neighbours": [{"atoms": "Si2–C5", "group": "CH(Si)(Si), which leaves", "length_ang": 2.699, "bond_order": 0.21, "charge": -1.37}, {"atoms": "Si2–O1", "group": "OH", "length_ang": 1.669, "bond_order": 0.69, "charge": -0.87, "hydrogen_bonds_accepted": 1, "angle_from_the_leaving_atom": 82}, {"atoms": "Si2–O3", "group": "OH", "length_ang": 1.654, "bond_order": 0.74, "charge": -0.9, "hydrogen_bonds_accepted": 0, "angle_from_the_leaving_atom": 82}, {"atoms": "Si2–O4", "group": "OH", "length_ang": 1.664, "bond_order": 0.7, "charge": -0.96, "hydrogen_bonds_accepted": 0, "angle_from_the_leaving_atom": 178}, {"atoms": "Si2–O9", "group": "OH", "length_ang": 1.671, "bond_order": 0.69, "charge": -0.87, "hydrogen_bonds_accepted": 1, "angle_from_the_leaving_atom": 82}]}, {"point": "the products' complex", "molecules": "SiH₃O₄⁻ + Si₂CH₈ + 3 H₂O", "free_energy_at_25_C_kJ_per_mol": {"ωB97M-V": -88.6, "PBE0-D3(BJ)": -81.9, "r²SCAN-D4": -93.3, "LC-ωPBE-D3(BJ)": -79.9, "ωB97M-V in C-PCM": -86.7}, "energy_without_thermal_terms_by_ωB97M-V_kJ_per_mol": -152.9, "centre": "Si2", "centre's_charge": 1.88, "centre's_neighbours": [{"atoms": "Si2–C5", "group": "CH₂(Si)(Si), which leaves", "length_ang": 3.995, "bond_order": 0, "charge": -1.08}, {"atoms": "Si2–O1", "group": "OH", "length_ang": 1.665, "bond_order": 0.69, "charge": -0.94, "hydrogen_bonds_accepted": 0}, {"atoms": "Si2–O3", "group": "OH", "length_ang": 1.666, "bond_order": 0.69, "charge": -0.93, "hydrogen_bonds_accepted": 0}, {"atoms": "Si2–O4", "group": "OH", "length_ang": 1.652, "bond_order": 0.72, "charge": -0.95, "hydrogen_bonds_accepted": 0}, {"atoms": "Si2–O8", "group": "O", "length_ang": 1.582, "bond_order": 0.96, "charge": -1.08, "hydrogen_bonds_accepted": 2}], "imaginary_modes_counted_as_real_per_cm": ["13i"]}], "barrier": {"at_25_C_kJ_per_mol": {"ωB97M-V": 75.1, "PBE0-D3(BJ)": 80.8, "r²SCAN-D4": 77.4, "LC-ωPBE-D3(BJ)": 87.6, "ωB97M-V in C-PCM": 71.1}, "range_over_the_methods_kJ_per_mol": 16.5, "that_range_as_percent_of_ωB97M-V's_barrier": 22, "by_ωB97M-V_it_runs": "from the reactants' complex to saddle 2", "its_parts_by_ωB97M-V_kJ_per_mol": {"energy_in_a_vacuum": 37.9, "the_continuum": 37.2, "zero_point_energy": -1.3, "thermal_enthalpy": -1.3, "minus_T_times_entropy": 2.6}, "the_same_rise_by_the_structures'_B3LYP-D4_kJ_per_mol": 100.8}, "rates": [{"celsius": 25, "barrier_by_ωB97M-V_kJ_per_mol": 75.1, "log10_of_the_rate_per_second_with_1_mol_per_L_of_etchant": {"ωB97M-V": -0.4, "PBE0-D3(BJ)": -1.4, "r²SCAN-D4": -0.8, "LC-ωPBE-D3(BJ)": -2.6, "ωB97M-V in C-PCM": 0.3}, "log10_of_the_dilute_rate_constant_from_the_separate_reactants_by_ωB97M-V_L_per_mol_s": 1.6}, {"celsius": 80, "barrier_by_ωB97M-V_kJ_per_mol": 75.4, "log10_of_the_rate_per_second_with_1_mol_per_L_of_etchant": {"ωB97M-V": 1.7, "PBE0-D3(BJ)": 0.9, "r²SCAN-D4": 1.4, "LC-ωPBE-D3(BJ)": -0.7, "ωB97M-V in C-PCM": 2.3}}], "net_reaction": {"about": "That bond's reaction with the neutral reagent, between separate molecules in the continuum with no explicit water, each at 1 mol/L but for water, which is pure. Against eight measured equilibria, ωB97M-V's net reactions are 28 kJ/mol (109%) too favourable for the four in which HF replaces a borate's OH, and 6 (47%) off on average for the rest.", "smiles": "O + O[Si](O)(O)C([SiH3])[SiH3] >> O[Si](O)(O)O + [SiH3]C[SiH3]", "free_energy_at_25_C_kJ_per_mol": {"ωB97M-V": -91.8, "PBE0-D3(BJ)": -86.5, "r²SCAN-D4": -96.9, "LC-ωPBE-D3(BJ)": -83.7, "CCSD(T)": -92.4, "ωB97M-V in C-PCM": -95.3}, "energy_without_thermal_terms_by_ωB97M-V_kJ_per_mol": -75.1}, "starts_in_the_search": 8774, "series": ["Si(OH)₃ bound to a bridging C, in which what changes is the group that leaves", "Si(OH)₃–CH(SiH₃)₂ with each etchant"], "structures_ang": {"the separate cluster": ["O 0.636 2.360 -0.881", "Si 0.464 0.722 -0.964", "O -0.865 0.333 -1.856", "O 1.863 0.175 -1.629", "C 0.238 -0.099 0.674", "Si 0.617 -1.944 0.668", "Si -1.447 0.244 1.442", "H -0.134 2.895 -0.636", "H -0.978 0.715 -2.740", "H 2.219 0.607 -2.421", "H 0.982 0.362 1.352", "H 0.137 -2.565 1.931", "H -0.074 -2.614 -0.463", "H 2.075 -2.188 0.551", "H -1.876 1.645 1.194", "H -1.386 0.020 2.908", "H -2.472 -0.667 0.872"], "the reactants' complex": ["O 0.368 0.047 -1.598", "Si -0.574 0.784 -0.538", "O -2.128 1.019 -1.081", "O -0.102 2.338 -0.195", "C -0.675 -0.193 1.080", "Si 0.922 -1.076 1.493", "Si -1.316 0.814 2.520", "O 2.921 0.496 -1.626", "O 2.630 2.590 0.083", "O -0.512 -2.305 -2.279", "O -3.085 -1.464 -1.896", "H 1.927 0.276 -1.618", "H -2.572 0.188 -1.372", "H 0.866 2.474 -0.054", "H -1.420 -0.994 0.909", "H 2.074 -0.137 1.479", "H 1.205 -2.178 0.539", "H 0.870 -1.674 2.857", "H -2.474 1.665 2.141", "H -0.254 1.705 3.060", "H -1.757 -0.068 3.636", "H 3.355 -0.268 -1.217", "H 2.847 1.818 -0.505", "H 2.880 2.300 0.973", "H -0.200 -2.929 -1.607", "H -0.119 -1.407 -2.007", "H -3.482 -1.943 -1.153", "H -2.193 -1.880 -2.024"], "saddle 1": ["O 1.370 -1.593 -0.969", "Si 1.097 -0.002 -0.544", "O 0.279 0.914 -1.646", "O 2.661 0.589 -0.795", "C 0.938 0.444 1.266", "Si 1.706 2.102 1.686", "Si 1.573 -0.915 2.387", "O -1.077 -1.010 -0.213", "O -2.445 0.854 -2.494", "O -2.153 -1.926 -2.372", "O -2.718 0.919 0.269", "H 0.528 -2.076 -0.931", "H -1.057 -1.604 0.550", "H 3.007 0.498 -1.694", "H -0.133 0.540 1.505", "H 1.137 2.598 2.970", "H 3.178 2.011 1.870", "H 1.427 3.131 0.652", "H 1.544 -0.482 3.811", "H 0.740 -2.140 2.272", "H 2.977 -1.274 2.059", "H -2.076 0.127 0.147", "H -2.446 -0.124 -2.607", "H -0.673 0.776 -1.831", "H -1.436 -2.233 -2.947", "H -1.697 -1.647 -1.499", "H -3.521 0.545 0.658", "H -2.729 0.977 -1.558"], "intermediate 1": ["O -0.219 -0.463 -2.640", "Si -0.319 0.021 -1.009", "O -1.409 -1.382 -0.720", "O -1.561 1.044 -0.448", "C 0.985 -0.619 0.216", "Si 0.219 -1.342 1.758", "Si 2.132 -1.839 -0.604", "O 1.825 2.899 0.598", "O -3.749 -0.908 0.399", "O -0.780 2.674 1.675", "O 0.677 1.483 -1.350", "H 0.393 0.090 -3.145", "H -1.141 -2.200 -1.158", "H -2.376 0.585 -0.181", "H 1.640 0.209 0.535", "H 1.188 -1.245 2.889", "H -0.106 -2.787 1.615", "H -1.011 -0.635 2.195", "H 2.921 -1.203 -1.694", "H 3.108 -2.410 0.367", "H 1.384 -2.983 -1.189", "H 2.029 3.770 0.226", "H -2.899 -1.245 0.001", "H -3.622 -0.985 1.356", "H 0.151 2.851 1.422", "H -1.103 2.106 0.938", "H 0.207 2.139 -1.887", "H 1.435 2.376 -0.162"], "saddle 2": ["O 0.205 -1.097 -1.334", "Si 1.048 -0.727 0.057", "O 1.593 -1.986 0.981", "O 2.525 -0.344 -0.607", "C -1.301 -1.416 1.194", "Si -1.181 -1.358 3.012", "Si -2.681 -0.482 0.459", "O 1.176 3.192 -0.353", "O 0.690 0.735 0.781", "O 2.499 1.813 -2.381", "O 0.410 0.448 -3.611", "H -0.723 -1.338 -1.191", "H 0.905 -2.416 1.508", "H 2.553 0.414 -1.235", "H -1.341 -2.469 0.854", "H -0.995 0.046 3.496", "H -2.336 -1.880 3.822", "H -0.005 -2.134 3.522", "H -2.581 0.975 0.783", "H -4.088 -0.855 0.835", "H -2.673 -0.574 -1.038", "H 1.762 3.693 0.234", "H -0.167 0.728 1.234", "H 1.007 2.341 0.117", "H 1.757 1.436 -2.907", "H 2.065 2.416 -1.736", "H -0.409 0.962 -3.681", "H 0.284 -0.121 -2.814"], "the products' complex": ["O 3.347 0.676 1.522", "Si 1.992 0.289 0.636", "O 2.592 -0.755 -0.515", "O 1.499 1.621 -0.206", "C -1.541 -0.085 -1.191", "Si -1.464 -1.941 -0.980", "Si -0.783 0.605 -2.754", "O 0.891 -0.325 1.591", "O -1.258 0.879 2.370", "O 0.805 -2.878 2.193", "O -0.674 2.987 0.769", "H 4.079 1.089 1.040", "H -2.597 0.234 -1.140", "H 0.726 2.131 0.140", "H -1.025 0.369 -0.330", "H -0.062 -2.424 -1.082", "H -2.256 -2.625 -2.038", "H -2.007 -2.355 0.339", "H 0.605 0.106 -2.940", "H -0.749 2.090 -2.732", "H -1.573 0.184 -3.943", "H 1.971 -1.043 -1.200", "H -0.424 0.381 2.064", "H -2.003 0.355 2.040", "H 1.384 -2.988 2.961", "H 0.864 -1.898 1.965", "H -1.332 3.062 0.062", "H -1.008 2.259 1.358"]}, "run_times": ["search by a learned potential (OrbMol-v2) plus a model of solvation (28 atoms): 1,031 s on 32 vCPUs (AMD EPYC).", "convergence of saddles, with the descents to their ends, by B3LYP-D4 in C-PCM water, in PySCF, 2 runs (28 atoms): 738 to 780 s each on 8 vCPUs (AMD EPYC).", "relaxation of the lowest candidates by B3LYP-D4 in C-PCM water, in PySCF, 4 runs (17 to 28 atoms): 155 to 557 s each on 8 vCPUs (AMD EPYC).", "vibrations by B3LYP-D4 in C-PCM water, in PySCF, 6 runs (17 to 28 atoms): 204 to 1,099 s each on 16 vCPUs (AMD EPYC).", "search by a learned potential (OrbMol-v2) plus a model of solvation, 3 runs (11 to 17 atoms): 22 to 298 s each on 16 vCPUs (AMD EPYC).", "relaxation of the lowest candidates by B3LYP-D4 in C-PCM water, in PySCF, 4 runs (3 to 11 atoms): 17 to 108 s each on 4 vCPUs (AMD EPYC).", "vibrations by B3LYP-D4 in C-PCM water, in PySCF, 4 runs (3 to 11 atoms): 7 to 106 s each on 4 vCPUs (AMD EPYC).", "search by a learned potential (OrbMol-v2) plus a model of solvation, 2 runs (3 to 9 atoms): 10 to 208 s each on 4 vCPUs (AMD EPYC).", "def2-TZVPD single points in PySCF, in four functionals in SMD water, and in ωB97M-V also in C-PCM and a vacuum, 10 runs (3 to 28 atoms): 18 to 998 s each on 4 vCPUs (AMD EPYC, Intel Xeon)."]}